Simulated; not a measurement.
{"formula": "LiMgGe", "space_group": "Pmmn", "property": "orbital make-up of the electronic states", "method": {"name": "r²SCAN, with Löwdin's projections of the states", "program": "our DFT code", "known_error": "In our tests on 61 crystals, our DFT code and VASP agreed within 0.05 eV on a centre and 1 point on a share nine times in ten, but another choice of orbitals often changes a share by 10 to 60% of itself, and typically moves a centre by 0.1 eV, or by 0.3 for an early metal's d and 0.7 for a metal's p."}, "notes": ["Our DFT code projects the states on free atoms' orbitals, made orthogonal by Löwdin's method, and our own script averages over energy, so counts and shares are approximate.", "A shell's centre is the mean energy of the middle 80% of its filled states, over all its element's atoms, and its marks are the means around their 10% and 90% points. Its count includes its share of the bonds, so a formally empty shell has one too.", "Energies are from the Fermi level, and states are counted down to −17 eV. A shell may have gaps between its marks, so its centre is a mean and needn't be a level. Weight in a distant band can pull a mark far out, and the centre too.", "Densities of states are of both spins, and are converged to about 5%, except beside narrow peaks and in dips. Those at the Fermi level are averaged over about 0.1 eV, so beside a steep edge they take in its tail.", "The rest of the states lies in shells that aren't named, such as most elements' outer s, or in no orbital, as between the atoms. Most metals' empty p shells aren't projected on, so their neighbours' counts and shares take in part of that weight."], "caution": "The crystal's structure or ground state is in some doubt; see the notes after the results.", "values": {"filled_shells": {"Ge 4s": {"electrons_per_atom": 1.7, "centre_eV": -8.3, "lower_mark_eV": -9.7, "upper_mark_eV": -4.3}, "Ge 4p": {"electrons_per_atom": 4.0, "centre_eV": -2.28, "lower_mark_eV": -4.5, "upper_mark_eV": -0.7}}, "states_at_the_fermi_level_per_eV_per_atom": 0.14, "mean_states_per_eV_per_atom_in_ranges_from_the_fermi_level": {"−1.5 to 0 eV": 0.34, "−0.3 to 0 eV": 0.17, "0 to 0.3 eV": 0.13, "0 to 1.5 eV": 0.15}, "shares_at_the_fermi_level_percent": {"Ge 4p": 84, "Ge 4s": 5, "the rest": 11}, "states_at_the_fermi_level_per_eV_per_atom_of_its_element": {"Ge 4s": 0.021, "Ge 4p": 0.35}}, "structure": {"origin_choice": 2, "cell": {"a": 3.239, "b": 4.288, "c": 7.502}, "sites": [["Li", "2a", 0.25, 0.25, 0.0298], ["Mg", "2b", 0.25, 0.75, 0.6223], ["Ge", "2b", 0.25, 0.75, 0.2534]], "relaxed_in": "r²SCAN", "starting_structure": "a calculated one from the Alexandria database"}, "ground_state": {"method": "r²SCAN", "program": "our DFT code", "energy_above_hull_meV_per_atom": 29, "magnetic_order": "none"}, "notes_on_the_results": {"notes": ["Within 1.5 eV of the Fermi level the density of states, per eV and atom and averaged over about 0.1 eV, is highest (0.53) at −1.35 eV. It stays above half of that from −2.68 to −0.58 eV, which reaches beyond those 1.5 eV. Within 1.5 eV of the Fermi level it is lowest (0.097) at +0.75 eV.", "The remaining notes are on the crystal's structure and ground state.", "Learned potentials relaxed some other structures of this formula and put them higher, and DFT didn't calculate them, so one may still be lower."]}, "run_times": {"this_property": ["Our DFT code, r²SCAN single point with density of states (6 atoms, 440 k-points, 2,700-point k-mesh for the density of states): 6 s on 16 vCPUs (AMD EPYC)."]}}